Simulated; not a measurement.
{"formula": "Na4LiBr5", "space_group": "R-3m", "property": "relaxed structure and formation energy", "method": {"name": "r²SCAN+rVV10", "program": "dft"}, "notes": ["A learned potential took the relaxation's first steps, and DFT finished it. No distortion of lower symmetry was looked for, except any that an order of spins or orbitals brings, so the crystal may be unstable against one.", "The hull is built from a list of measured and predicted phases of these elements, in the same method. Most of those were relaxed by a learned potential and then loosely by DFT, which in a few left the potential's cell as it was.", "A label such as Na1 counts that element's sites, in the structure's order.", "The formation energy is relative to bcc Na, bcc Li and solid Br₂.", "Our list of phases has no other structure of this formula, so none was compared.", "The gap of a halide in r²SCAN+rVV10 is typically 25 to 35% too narrow, by our tests."], "values": {"formation_energy_eV_per_atom": -1.78, "energy_above_hull_meV_per_atom": 7, "cohesive_energy_eV_per_atom": 3.14, "band_gap_eV": 5.09, "gap_is_direct": true, "least_direct_gap_eV": 5.09, "density_g_per_cm3": 3.37, "volume_Å3_per_atom": 24.54, "magnetic_order": "none", "dimensions_of_bonding": 3, "is_polar": false, "nearest_neighbours_Å": {"Li–Br": 2.8, "Na–Br": 2.93}, "neighbours": {"Na1": "6 Br at 2.93 Å [NaBr₆ octahedron]", "Na2": "6 Br (3 at 2.93 and 3 at 2.94 Å) [NaBr₆ octahedron]", "Li": "6 Br at 2.80 Å [LiBr₆ octahedron, angles 86 to 94°]", "Br1": "6 Na at 2.93 Å", "Br2": "6 Na at 2.93 Å", "Br3": "3 Li at 2.80 Å and 3 Na at 2.94 Å"}, "lowest_mixture_of_other_formulas": [{"formula": "NaBr", "space_group": "Fm-3m", "share_of_atoms": 0.8, "formation_energy_eV_per_atom": -1.8, "structure_is_from": "the Materials Project"}, {"formula": "LiBr", "space_group": "Fm-3m", "share_of_atoms": 0.2, "formation_energy_eV_per_atom": -1.736, "structure_is_from": "the Materials Project"}], "energy_above_that_mixture_meV_per_atom": 7}, "structure": {"cell": {"a": 4.1, "c": 50.563}, "sites": [["Na", "6c", 0, 0, 0.2009], ["Na", "6c", 0, 0, 0.3974], ["Li", "3a", 0, 0, 0], ["Br", "3b", 0, 0, 0.5], ["Br", "6c", 0, 0, 0.0983], ["Br", "6c", 0, 0, 0.3036]], "relaxed_in": "r²SCAN+rVV10", "before_relaxation": {"source": "a calculated one from the Alexandria database", "space_group": "R-3m", "cell": {"a": 4.187, "c": 51.516}, "sites": [["Na", "6c", 0, 0, 0.2009], ["Na", "6c", 0, 0, 0.3973], ["Li", "3a", 0, 0, 0], ["Br", "3b", 0, 0, 0.5], ["Br", "6c", 0, 0, 0.0981], ["Br", "6c", 0, 0, 0.3039]]}}, "notes_on_the_results": {"notes": ["Through its 6 Br, Na1 shares edges with 12 Na, and corners with 6 Na (Na–Br–Na 180°). Through its 6 Br, Na2 shares edges with 9 Na and 3 Li, and corners with 3 Na (Na–Br–Na 180°) and 3 Li. Through its 6 Br, Li shares edges with 6 Na and 6 Li, and corners with 6 Na.", "The relaxed crystal is itself among the listed phases, one from Alexandria.", "No moments survive from a start with parallel spins.", "The band gap is direct, at Γ."], "on_the_method": {"known_error": "On compounds with a large volume per atom in our tests, it missed measured formation enthalpies by 0.06 eV per atom and volumes by 1.7% on average. Its competing phases and elements may have used any of our builds. Put on one zero, their energies agreed within 0.13 meV per atom in nine of ten, but about one magnetic run in fifty ended in another state."}}, "run_times": {"relaxation_and_ground_state": ["The learned potential PET-MAD, first guess at the structure, which DFT may not use (10 atoms): 11 s on 4 vCPUs (Intel Xeon).", "r²SCAN+rVV10 single point, 2 runs (10 atoms): 13 s (49 k-points, spin-polarised) and 17 s (196 k-points) on 4 vCPUs (Intel Xeon).", "r²SCAN+rVV10 relaxation (10 atoms, 49 k-points, 5 steps): 16 s on 4 vCPUs (Intel Xeon).", "r²SCAN+rVV10 single point with band energies, 2 runs (10 atoms, 49 k-points): 7 s (bands at 28 k-points) and 11 s (bands at 3 k-points) on 4 vCPUs (Intel Xeon).", "Together these used 5.0 vCPU-minutes."]}}